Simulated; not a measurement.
{"formula": "CsHPO3F", "space_group": "P-1", "property": "refractive index and optical absorption", "method": {"name": "r²SCAN by independent particles, moved to HSE06's gap, without excitons, local fields, phonons or spin–orbit coupling", "program": "dft", "known_error": "In our tests on 54 crystals with direct gaps over 1.2 eV, it missed the refractive index measured below the gap by 3% on average, while Abbe numbers were about a quarter too high, and absorption near the edge was often only half the measured."}, "notes": ["The onsets share the error of HSE06's gap. In our tests on 19 crystals other than halides to which it gave over 6 eV, HSE06 missed the measured gap, mostly an edge of absorption, by 0.65 eV on average, and was usually too narrow.", "The remaining notes are on the crystal's structure and ground state.", "The gap in r²SCAN is typically 20 to 30% too narrow, by our tests."], "values": {"refractive_index_at_long_wavelengths": 1.51, "electronic_permittivity": 2.28, "refractive_index_at_589_nm": 1.52, "refractive_index_at_589_nm_by_polarisation": {"at 49° from a": 1.48, "at 7° from b": 1.51, "at 36° from c": 1.56}, "birefringence_at_long_wavelengths": 0.076, "birefringence_at_589_nm": 0.079, "abbe_number": 82, "onset_of_direct_absorption_at_1_per_μm_eV": 7.95, "onset_above_band_gap_eV": 0.79, "onset_of_direct_absorption_at_10_per_μm_eV": 9.24, "direct_absorption_at_589_nm_per_μm": 0, "efficiency_of_an_ideal_solar_cell_0.5_μm_thick_by_direct_absorption_percent": 0.0}, "structure": {"cell": {"a": 5.459, "b": 5.911, "c": 7.741, "alpha": 110.2, "beta": 102.01, "gamma": 91.68}, "sites": [["Cs", "2i", 0.0967, 0.363, 0.2315], ["H", "2i", 0.4639, 0.8144, 0.5364], ["P", "2i", 0.3388, 0.1341, 0.7333], ["O", "2i", 0.1153, 0.1694, 0.8163], ["O", "2i", 0.36, 0.8561, 0.6368], ["O", "2i", 0.3828, 0.2736, 0.6108], ["F", "2i", 0.4198, 0.7862, 0.0941]], "relaxed_in": "r²SCAN", "starting_structure": "a calculated one from the Materials Project"}, "ground_state": {"method": "r²SCAN", "program": "dft", "energy_above_hull_meV_per_atom": 0, "magnetic_order": "none"}, "notes_on_the_results": {"notes": ["Every transition is moved up by 1.05 eV, which makes the least direct gap 7.16 eV, as in HSE06. That is also its band gap.", "The transition across r²SCAN's least direct gap, at Γ, is forbidden or nearly so: its Kane energy 2|p|²/m is under 0.01 eV. The first transition at that point whose mean Kane energy is 1 eV or more lies 1.45 eV higher.", "Direct absorption that is under 1 per μm, but can still matter in a thick piece, begins at the least direct gap of 7.16 eV.", "Some polarisation reaches 1 per μm at 7.71 eV, and at 8.59 eV all of them do, a spread of 0.88 eV. The first polarisation lies at 19° from c and the last at 36° from a, 81° apart.", "Up to 14 eV, the mean ε₂, smoothed by 0.1 eV, has peaks of 2.1 at 10.8 eV, 2.1 at 12.2 eV and 2.1 at 12.7 eV."]}, "run_times": {"this_property": ["HSE06 single point with band energies (14 atoms, 30 k-points, bands at 6 k-points): 26 s on 16 vCPUs (Intel Xeon).", "r²SCAN single point with independent-particle optics (14 atoms, 96 k-points, 48-point k-mesh for the optics, 91 bands, k·p interpolation between the k-points): 59 s on 4 vCPUs (Intel Xeon).", "r²SCAN single point with independent-particle optics (14 atoms, 96 k-points, 1 k-point for the optics, 32 empty bands): 8 s on 16 vCPUs (AMD EPYC).", "Together these used 13 vCPU-minutes."]}}